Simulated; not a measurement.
{"formula": "RbAu2PS4", "space_group": "I222", "property": "effective masses", "method": {"name": "r²SCAN+rVV10 without spin–orbit coupling or phonons, as the bare bands' conductivity masses, averaged over each edge's carriers at 300 K", "program": "The DFT code and BoltzTraP2 26.3.1", "known_error": "In our tests against HSE06 with spin–orbit coupling, r²SCAN's mean masses were 8% off for the electrons of 12 semiconductors and 13% off for the holes of nine, which were mostly too light."}, "notes": ["A carrier's mass is the harmonic mean over directions.", "The distance to the next band is the least at one k-point, among the states within 0.1 eV of the edge.", "Spin–orbit coupling on its heavy atoms can change the masses markedly.", "Coordinates of k are in the reciprocal axes of the conventional cell.", "The remaining notes are on the crystal's structure and ground state.", "The gap in r²SCAN+rVV10 is typically 20 to 30% too narrow, by our tests."], "structure": {"cell": {"a": 6.099, "b": 7.841, "c": 8.41}, "sites": [["Rb", "2a", 0, 0, 0], ["Au", "4j", 0, 0.5, 0.174], ["P", "2c", 0, 0, 0.5], ["S", "8k", 0.1832, 0.1613, 0.3565]], "relaxed_in": "r²SCAN+rVV10", "starting_structure": "a calculated one from the Alexandria database"}, "values": {"electron_mass_mₑ": 0.61, "electron_masses_by_direction_mₑ": {"along b": 0.6, "along a": 0.61, "along c": 0.63}, "electron_density_of_states_mass_mₑ": 0.95, "effective_density_of_conduction_states_at_300_K_per_cm3": 2.3e+19, "conduction_bottom_at": "near k = (0.22, 0, 1)", "distance_to_the_next_conduction_band_eV": 0.81, "hole_mass_mₑ": 0.62, "hole_masses_by_direction_mₑ": {"along b": 0.41, "along c": 0.54, "along a": 1.8}, "hole_density_of_states_mass_mₑ": 0.73, "effective_density_of_valence_states_at_300_K_per_cm3": 1.6e+19, "valence_top_at": "zone-boundary point k = (0, 0, 1)", "distance_to_the_next_valence_band_eV": 0.56}, "ground_state": {"method": "r²SCAN+rVV10", "program": "dft", "energy_above_hull_meV_per_atom": 44, "magnetic_order": "none"}, "run_times": {"this_property": ["r²SCAN+rVV10 single point with band energies, 3 runs (8 atoms, 45 k-points): from 11 s (bands at 1 k-point) to 29 s (bands at 54 k-points) on 4 vCPUs (Intel Xeon), summing to 55 s.", "r²SCAN+rVV10 single point with band energies, 4 runs (8 atoms, 45 k-points): from 14 s (bands at 248 k-points) to 24 s (bands at 320 k-points) on 16 vCPUs (Intel Xeon), summing to 74 s.", "BoltzTraP2, band interpolation and Boltzmann transport (8 atoms, 2 bands, 540 irreducible k-points): 21 s on 4 vCPUs (AMD EPYC).", "Together these used 25 vCPU-minutes."]}}